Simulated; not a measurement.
{"formula": "NdS", "space_group": "Fm-3m", "property": "orbital make-up of the electronic states", "method": {"name": "r²SCAN, with Löwdin's projections of the states", "program": "our DFT code", "known_error": "In our tests on 61 crystals, our DFT code and VASP agreed within 0.05 eV on a centre and 1 point on a share nine times in ten, but another choice of orbitals often changes a share by 10 to 60% of itself, and typically moves a centre by 0.1 eV, or by 0.3 for an early metal's d and 0.7 for a metal's p."}, "notes": ["Our DFT code projects the states on free atoms' orbitals, made orthogonal by Löwdin's method, and our own script averages over energy, so counts and shares are approximate.", "A shell's centre is the mean energy of the middle 80% of its filled states, over all its element's atoms, and its marks are the means around their 10% and 90% points. Its count includes its share of the bonds, so a formally empty shell has one too.", "Energies are from the Fermi level, and states are counted down to −17 eV. A shell may have gaps between its marks, so its centre is a mean and needn't be a level. Weight in a distant band can pull a mark far out, and the centre too.", "Densities of states are of both spins, and are converged to about 5%, except beside narrow peaks and in dips. Those at the Fermi level are averaged over about 0.1 eV, so beside a steep edge they take in its tail.", "The rest of the states lies in shells that aren't named, such as most elements' outer s, or in no orbital, as between the atoms. Most metals' empty p shells aren't projected on, so their neighbours' counts and shares take in part of that weight.", "The d shell of Nd is wide enough to take in part of the neighbours' states, so its weight in the filled states and at the Fermi level can be too high.", "The remaining notes are on the crystal's structure and ground state.", "Nd is calculated as trivalent, with its 4f electrons held in the core, so their moment and levels are left out. Its PAW file is pslibrary's, regenerated with an added f projector that was set by agreement with VASP."], "structure": {"cell": {"a": 5.754}, "sites": [["Nd", "4a", 0, 0, 0], ["S", "4b", 0.5, 0.5, 0.5]], "relaxed_in": "r²SCAN", "starting_structure": "a measured one from the Crystallography Open Database"}, "values": {"filled_shells": {"Nd 5d": {"electrons_per_atom": 2.2, "centre_eV": null, "lower_mark_eV": null, "upper_mark_eV": -0.3}, "S 3p": {"electrons_per_atom": 4.6, "centre_eV": -5.05, "lower_mark_eV": -6.0, "upper_mark_eV": -4.3}}, "states_at_the_fermi_level_per_eV_per_atom": 0.45, "mean_states_per_eV_per_atom_in_ranges_from_the_fermi_level": {"−1.5 to 0 eV": 0.29, "−0.3 to 0 eV": 0.43, "0 to 0.3 eV": 0.46, "0 to 1.5 eV": 0.56}, "shares_at_the_fermi_level_percent": {"Nd 5d": 83, "S 3p": 9, "the rest": 7}, "states_at_the_fermi_level_per_eV_per_atom_of_its_element": {"Nd 5d": 0.75, "S 3p": 0.083}}, "ground_state": {"method": "r²SCAN", "program": "our DFT code", "energy_above_hull_meV_per_atom": 0, "magnetic_order_without_4f_moments": "none"}, "notes_on_the_results": {"notes": ["Part of Nd 5d lies far down, among the s bands, which pull its lower mark down to −10.3 eV, and can pull its centre too, which comes out at −3.70 eV, so neither is given as a value.", "Within 1.5 eV of the Fermi level the density of states, per eV and atom and averaged over about 0.1 eV, is highest (0.72) at the upper end of that range. Within 1.5 eV of the Fermi level it is lowest (0.15) at the lower end of that range."]}, "run_times": {"this_property": ["Our DFT code, r²SCAN single point with density of states (2 atoms, 11×11×11 k-mesh, 20×20×20 k-mesh for the density of states): 3 s on 4 vCPUs (AMD EPYC)."]}}